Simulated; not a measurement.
{"formula": "RhPd", "space_group": "R-3m", "property": "electric field gradients and quadrupole couplings", "method": {"name": "r²SCAN", "program": "our DFT code", "known_error": "In our tests on 74 crystals, 83 quadrupole couplings of various elements lay typically 10% from the measured ones, and within 25% four times in five, though small ones can be far off."}, "notes": ["The gradients are for atoms at rest. Vzz is the tensor's principal value of largest size. A coupling is the size of eQVzz/h, for the isotope's tabulated quadrupole moment Q (Stone, IAEA, INDC(NDS)-0833, 2021).", "The gradient at Pd is what is left of large parts that cancel. In our repeats of gradients over 0.3 × 10²¹ V/m² that passed our other checks, our DFT code's and VASP's sizes differed by over a quarter at 3 of 36 sites of Pd and 12 of 55 of Pt."], "caution": "Some of these results are doubtful; see the notes after them.", "structure": {"cell": {"a": 2.729, "c": 26.623}, "sites": [["Rh", "6c", 0, 0, 0.1272], ["Pd", "6c", 0, 0, 0.3765]], "relaxed_in": "r²SCAN", "starting_structure": "a calculated one from the Alexandria database"}, "values": {"sites": {"Rh": {"Vzz_1e21_V_per_m2": 1.76, "asymmetry": 0.0}, "Pd": {"Vzz_1e21_V_per_m2": 2.47, "asymmetry": 0.0, "Vzz_axis": "along c", "isotope": "105Pd", "quadrupole_coupling_size_MHz": 39.4, "highest_NQR_line_MHz": 11.8}}}, "ground_state": {"method": "r²SCAN", "program": "our DFT code", "energy_above_hull_meV_per_atom": 44, "magnetic_order": "none"}, "notes_on_the_results": {"notes": ["By Löwdin's projections, Pd's d orbitals hold 9.26 electrons, and dxy + dx²−y² − (dxz + dyz)/2 − dz² is +0.04, with z along the axis of Vzz. These counts move charge from anions to cations, so they compare only between sites with like neighbours, and to about 0.03 electron. A positive imbalance makes Vzz more positive, but uneven p orbitals, which aren't counted, often outweigh it.", "At Rh, a coarser mesh of k-points may change the gradient by up to a quarter, or by 0.04 × 10²¹ V/m² where it is small.", "The remaining notes are on the crystal's structure and ground state.", "Learned potentials relaxed some other structures of this formula and put them higher, and DFT didn't calculate them, so one may still be lower."]}, "run_times": {"this_property": ["Our DFT code, r²SCAN single point with electric field gradients, 2 runs (4 atoms): 12 s (8,192 k-points) and 31 s (21,296 k-points) on 16 vCPUs (AMD EPYC).", "Our DFT code, r²SCAN single point (4 atoms, 3,456 k-points): 21 s on 4 vCPUs (AMD EPYC).", "Together these used 13 vCPU-minutes."]}}